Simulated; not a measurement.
{"formula": "PbFe2Cl8", "space_group": "C2/m", "property": "effective masses", "method": {"name": "r²SCAN+U+rVV10 without spin–orbit coupling or phonons, as the bare bands' conductivity masses, averaged over each edge's carriers at 300 K", "program": "The DFT code and BoltzTraP2 26.3.1"}, "notes": ["A carrier's mass is the harmonic mean over directions.", "The distance to the next band is the least at one k-point, among the states within 0.1 eV of the edge.", "Spin–orbit coupling on its heavy atoms can change the masses markedly.", "The moments are held in their order, which a real crystal may have lost at 300 K. Another order, even of nearly the same energy, can halve or double a heavy mass.", "Values are capped at 50 mₑ. A heavier mass is only rough, and the interpolation's noise can make it far too light.", "These masses can depend strongly on the U, and with the same U two codes differed by a quarter in one of our tests. Real carriers in such a crystal may hop as small polarons, which are left out.", "The remaining notes are on the crystal's structure and ground state.", "In our tests on five chlorides and bromides, the gap in r²SCAN with a U was up to 1.5 eV too narrow.", "r²SCAN+U+rVV10 can choose the wrong magnetic order, or give one to a crystal that really has none."], "caution": "Some of these results are doubtful; see the notes after them.", "structure": {"cell": {"a": 12.684, "b": 7.167, "c": 6.976, "beta": 104.16}, "sites": [["Pb", "2a", 0, 0, 0], ["Fe", "4i", 0.2036, 0, 0.6797], ["Cl", "4i", 0.1747, 0, 0.351], ["Cl", "4i", 0.3791, 0, 0.7896], ["Cl", "8j", 0.1189, 0.2382, 0.7821]], "relaxed_in": "r²SCAN+U+rVV10 (U = 2.5 eV on Fe)", "starting_structure": "a calculated one from the Alexandria database"}, "values": {"electron_mass_mₑ": 20, "electron_masses_by_direction_mₑ": {"along c": 12, "along b": 15, "normal to the bc plane": "over 50"}, "electron_density_of_states_mass_mₑ": 16, "effective_density_of_conduction_states_at_300_K_per_cm3": 1.6e+21, "distance_to_the_next_conduction_band_of_its_spin_eV": 0.0, "hole_mass_mₑ": 4.0, "hole_masses_by_direction_mₑ": {"normal to the ab plane": 3.4, "along b": 4.0, "along a": 4.7}, "hole_density_of_states_mass_mₑ": 7.6, "effective_density_of_valence_states_at_300_K_per_cm3": 5.2e+20, "distance_to_the_next_valence_band_of_its_spin_eV": 0.0}, "ground_state": {"method": "r²SCAN+U+rVV10", "program": "dft", "energy_above_hull_meV_per_atom": 64, "magnetic_order": "antiferromagnetic"}, "notes_on_the_results": {"notes": ["Electrons: 12.4 mₑ along c, 14.6 along b and 300 normal to the bc plane, with a harmonic mean of 19.7. Their density-of-states mass, with all bands and valleys, is 15.9 mₑ. At the edge's own wavevector, the next band of its spin lies 0.05 eV higher. Among the states within 0.1 eV of the edge, that vertical distance falls to zero.", "The magnetic cell is twice as large as the crystal's primitive cell. That folds the bands, so the next band can be the same one, brought from another wavevector.", "The remaining notes are on the crystal's structure and ground state.", "The crystal's relaxation moved far from the starting structure.", "Another structure of this formula, one built by analogy with a form of SrFe₂Cl₈, in space group C2/c, lies 10 meV per atom below the crystal."], "on_the_method": {"known_error": "We have no test on magnets or on bands as narrow as its electrons' and holes', whose masses depend strongly on the functional and the U, and whose real carriers often hop as small polarons."}}, "run_times": {"this_property": ["r²SCAN+U+rVV10 single point with band energies, 7 runs (22 atoms, 72 k-points, spin-polarised): from 17 s (bands at 10 k-points) to 5.8 min (bands at 320 k-points) on 16 vCPUs, summing to 14 min.", "BoltzTraP2, band interpolation and Boltzmann transport (22 atoms, 38 bands, 493 irreducible k-points): 33 s on 4 vCPUs (Intel Xeon).", "Together these used 3.7 vCPU-hours."]}}